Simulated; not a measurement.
{"formula": "MgPa8S17", "space_group": "C2/m", "property": "magnetic ground state among collinear orders", "method": {"name": "r²SCAN", "program": "dft", "known_error": "On compounds of Ce, Yb and the actinides in our tests, it told rightly whether a magnet has a net moment or is an antiferromagnet in 29 of 41, and gave moments to 30 of 43 that have no magnetic order. Its competing phases and elements may have used any of our builds. Put on one zero, their energies agreed within 0.13 meV per atom in nine of ten, but about one magnetic run in fifty ended in another state."}, "notes": ["The moments are spins alone, and a site's is that within a sphere whose radius is about 0.4 of its atom's shortest bond.", "A label such as Pa1 counts that element's sites, in the structure's order.", "The values with spin–orbit coupling rest on a further run, with no atom moved and the spins started along c. All the others leave it out.", "The polarisation is averaged over about 0.1 eV.", "Few compounds of Pa have been made, so a missing competing phase is likelier than usual.", "A partly filled 5f shell has several states in r²SCAN, and a calculation can end in one that is up to 0.1 eV per atom above the lowest, with another gap and another ranking of the magnetic orders.", "The moments on protactinium are the spins alone, without the orbital moment, which opposes the spin and is usually as large or larger. The real moments on protactinium, and their order, may be quite different, or they may vanish.", "r²SCAN can give a metal moments that are too large, or that the real one lacks, and can choose the wrong order."], "caution": "Some of these results are doubtful; see the notes after them.", "structure": {"cell": {"a": 13.432, "b": 8.471, "c": 10.581, "beta": 101.59}, "sites": [["Mg", "2a", 0, 0, 0], ["Pa", "4i", 0.2025, 0, 0.4587], ["Pa", "4i", 0.3183, 0, 0.9805], ["Pa", "8j", 0.0601, 0.2401, 0.7], ["S", "2c", 0, 0, 0.5], ["S", "4i", 0.0594, 0, 0.2326], ["S", "4i", 0.2137, 0, 0.7208], ["S", "4i", 0.3035, 0, 0.2485], ["S", "4i", 0.48, 0, 0.8324], ["S", "8j", 0.1273, 0.3047, 0.4663], ["S", "8j", 0.1359, 0.1925, 0.963]], "relaxed_in": "r²SCAN", "starting_structure": "a guess, made by putting other elements into another crystal's structure, and relaxing or resizing it with learned potentials"}, "values": {"magnetic_order": "ferromagnetic", "kind_of_order_is_decided_in_this_method": true, "net_moment_μB_per_formula_unit": 8.0, "magnetisation_T": 0.16, "site_moments_μB": {"Pa1": 0.79, "Pa2": 0.8, "Pa3": 0.91, "S5": -0.04}, "spin_polarisation_at_fermi_level_percent": 100, "whole_band_gap_of_the_insulating_spin_eV": 2.0, "with_spin_orbit": {"sizes_of_spin_moments_μB": {"Pa": {"from": 0.67, "to": 0.81}}, "net_spin_moment_μB_per_formula_unit": 7.22}, "without_it_on_the_same_k_points": {"sizes_of_spin_moments_μB": {"Pa": {"from": 0.79, "to": 0.91}}, "net_spin_moment_μB_per_formula_unit": 8.0}, "list_of_orders": [{"order": "parallel spins", "energy_meV_per_magnetic_atom": 0}, {"order": "spins opposed in none of the Pa1–Pa3 pairs at 4.03 Å, none of the Pa2–Pa3 pairs at 4.09 Å, none of the Pa1–Pa1 pairs at 4.46 Å, all of the Pa2–Pa3 pairs at 4.57 Å, all of the Pa1–Pa2 pairs at 5.43 Å, none of the Pa1–Pa3 pairs at 5.43 Å and none of the Pa1–Pa2 pairs at 5.58 Å", "energy_meV_per_magnetic_atom": 4.5}, {"order": "spins opposed in none of the Pa1–Pa3 pairs at 4.03 Å, all of the Pa2–Pa3 pairs at 4.09 Å, none of the Pa1–Pa1 pairs at 4.46 Å, none of the Pa2–Pa3 pairs at 4.57 Å, none of the Pa1–Pa2 pairs at 5.43 Å, none of the Pa1–Pa3 pairs at 5.43 Å and all of the Pa1–Pa2 pairs at 5.58 Å", "energy_meV_per_magnetic_atom": 7.5}, {"order": "spins opposed in all of the Pa1–Pa3 pairs at 4.03 Å, all of the Pa2–Pa3 pairs at 4.09 Å, all of the Pa1–Pa1 pairs at 4.46 Å, none of the Pa2–Pa3 pairs at 4.57 Å, all of the Pa1–Pa2 pairs at 5.43 Å, all of the Pa1–Pa3 pairs at 5.43 Å and all of the Pa1–Pa2 pairs at 5.58 Å", "energy_meV_per_magnetic_atom": 42}]}, "ground_state": {"method": "r²SCAN", "program": "dft", "energy_above_hull_meV_per_atom": 0}, "notes_on_the_results": {"notes": ["By their coarse meshes of k-points, the list's energies can be several meV off.", "The pairs that S bridges at over 140° are Pa–S–Pa at 5.43 to 5.86 Å (150 to 180°).", "This is the lowest state found from 36 collinear starts. The list's distances and energies, per Pa, are from rougher runs with fewer k-points, on the structure relaxed from parallel spins. With the full k-points, and relaxed only where that promised a gain, the best other state lies 4.5 meV per Pa higher. The list leaves out further states, from +9.0 up.", "It is a half-metal, with its gap in the minority spin. r²SCAN puts the filled 5f levels of protactinium too high and the empty ones too low, which can close a gap, and then makes its magnetic order and spin polarisation unreliable.", "Spin–orbit coupling takes the ground state's density of states at the Fermi level from 0.33 to 0.61 per eV per atom. So large a change may come from a sharp peak, and is then unreliable."]}}